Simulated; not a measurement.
{"subject": "A step of wet etching: the Ge–Ge bond of GeH₂F–GeH₃, attacked in water by HO₂⁻, as an oxidant, with 3 further water molecules", "context": "The cluster is a free molecule that stands for one site of germanium, with no lattice to hold it. The etchant is met in the SC-1 clean. Clusters and etchants are crossed systematically, so this needn't be a workable etch, and one step's rate isn't a film's etch rate.", "cluster_smiles": "[F][GeH2:1][GeH3:2]", "etchant_smiles": "[O-:3][OH:4]", "numbered_atoms": "1 is the centre, 2 leaves it, and 3 or an atom like it attacks, and parts from 4. Protons on N, O, S and halogens are free to move, so the names are of the starting forms.", "total_charge": -1, "method": {"search": "A learned potential (OrbMol-v2), with a correction for the solvent that we fitted to DFT, searched at random for the complexes, intermediates and saddles, with protons passing directly or by way of the other molecules. It kept only paths on which the named etchant breaks the named bond, though a water may bind the centre too, and which leave the cluster's other bonds whole. So an attack by another of the molecules, on another bond or on a capping group may be faster. Most of that search ran on a quicker network that we taught to copy the potential, which then refined the lowest. All structures are closed shells, so no path by way of radicals, or of the solid's own electrons and holes, was searched.", "structures_and_vibrations": "B3LYP-D4 in PySCF, in a C-PCM continuum of water with SMD's radii (but at least 2 Å for metals), then converged the lowest candidates, followed each saddle downhill to both its ends by relaxations in short steps, and gave the vibrations, by differences of its forces. Its basis is def2-SVP on H to F, and def2-TZVP on heavier atoms without the main groups' f functions, with diffuse functions on N, chalcogens and halogens. Every structure, vibration and energy here is from DFT or beyond. ", "energies": "Final energies are single points by PySCF, in the def2-TZVPD basis with density fitting, in SMD's continuum of water at 25 °C, with SMD18's radii for Br and I and at least 2 Å for each metal. Elements past Kr have def2's scalar-relativistic core potentials, and there is no other relativity, no spin–orbit coupling and no counterpoise correction. The second continuum is C-PCM, with 1.2 times the van der Waals radii (1.32 Å for H, and at least 2.4 Å for metals) and no surface tensions. The values in a vacuum are on the same structures. There most ions with two or more negative charges don't bind their last electrons, which only the basis holds in. CCSD(T) is a composite estimate of its basis limit in a vacuum, with ωB97M-V's solvation energy added: Hartree–Fock in quadruple zeta, MP2's correlation extrapolated from triple and quadruple zeta (both by PySCF), and Psi4's DLPNO-CCSD(T) less its local MP2 in triple zeta, with its normal cut-offs, but for a tight one on pairs and looser ones on triples. The bases are jun-cc-pV(n+d)Z for H, B to F and Al to Cl, cc-pwCVnZ for the d block, and aug-cc-pwCVnZ less its highest diffuse shell for the heavier p block, with core potentials from Cu on. The d block's outer cores and the heavier p block's d shells are correlated, and other cores are frozen. On 14 small reactions of ours, the local approximation was 0.014 eV (0.6% of their mean size) from canonical CCSD(T) on average, and at most 0.04 eV (3%), and bound every complex a little too weakly. ωB97M-V was repeated in def2-QZVPPD, as a check of the basis. Psi4 repeated ωB97M-V as a second code, with PCMSolver's IEF-PCM on the same spheres, in the median of five tilings. It began from PySCF's orbitals in a small basis, and took from PySCF SMD's surface tensions and any core potentials' integrals.", "charges_and_bond_orders": "Charges, Wiberg's bond orders (both in intrinsic atomic orbitals) and frontier levels are ωB97M-V's in SMD. Atoms are numbered by their lines in that point's own structure, and angles are in degrees.", "free_energies": "A free energy adds to each method's energy the zero-point and thermal terms of a rigid rotor and harmonic oscillator, with Grimme's free-rotor entropy for soft modes, at 1 mol/L. Each state is the lowest arrangement that was found for it, with no symmetry number or entropy of conformers, so values are for one bond. Changes of conformer and of hydrogen bonds, the moves of protons away from an intermediate's centre or within the reactants' and products' complexes, and a metal's uptake of water are all taken to be fast.", "barriers_and_rates": "The barrier is the largest rise in free energy along the path, from the separate reactants, their complex, or any intermediate that is reached before that rise's top. B3LYP-D4, with estimated thermal terms, judges which minima off the path are so reached. But where such a minimum seemed deep enough to raise the barrier, and its way in lay within about 30 kJ/mol of that top, ωB97M-V at 25 °C settles it for all methods. Every method's barrier is along the path that is lowest by ωB97M-V, which needn't be its own lowest. Rates are Eyring's, with no tunnelling or recrossing. The continuum is that of pure water at 25 °C at every temperature, which is a rough stand-in for a hot or concentrated bath, and its own entropy is counted in the energy. Bringing molecules together costs a gas's entropy here, so a barrier from the separate reactants probably grows too fast with temperature, by roughly 15 kJ/mol in 100 K, and these rates give no reliable activation energy."}, "known_errors": "These calculations missed their check against measurements, in every method. On 31 measured rates of molecules in water, ωB97M-V's barriers are 13 kJ/mol (17%) off on average, which is over a hundredfold in rate. It orders 49 of 53 clearly different pairs of molecules' rates rightly, but its differences are about as far off as the measured ones are large. Against 19 etch rates of Si, Ge and their compounds, each taken as one site's barrier, it's 27 kJ/mol (30%) off, and orders only 16 of 21 clear pairs rightly, so it doesn't predict selectivities. Its 22 activation energies are 30 kJ/mol (51%) too low on average. No molecule tested an oxidation, fluoride's attack on Si, or any bond of Si or Ge but Si–O, and nothing tested HfO₂, ZrO₂, a low-k film or any III–V compound but AlN. For bonds of Ge, ωB97M-V rightly makes SiGe slower than Si in TMAH, but with a barrier 40 kJ/mol (46%) too high. That of Ge in H₂O₂ is 57 (83%) too high, which wrongly makes it slower than Si there, though it really etches far faster. In our oxidations by peroxides, ωB97M-V is on average 14 kJ/mol (about 12% of the barrier) above CCSD(T) at 100 highest saddles whose O–O is over 1.7 Å, by up to 49, but on average level with it at 292 shorter ones. So a barrier with a long O–O is probably too high, and its choice between two mechanisms with unlike O–O lengths is unreliable. The products' complex is the lowest oxidised form that was found, which may lie further steps beyond the last saddle. In our own tests, three new searches in place of the one, with an earlier and less thorough way of following them up, moved 102 barriers by 4 kJ/mol (6%) on average, 13 of them by over 10, and by at most 26. Converging and vibrating the structures again in a triple-zeta basis on every atom moved 21 smaller cases' barriers by 1.2 kJ/mol (1.4%) on average, and by at most 4. The forces leave out the grid's response. Adding it, on a finer grid, moved 34 structures' free energies by 0.3 kJ/mol on average (0.4% of a typical barrier), and by at most 3.", "separate_reactants": {"about": "The zero of every level is the cluster alone at 1 mol/L, and the etchant together with its waters at 1 mol/L, each in the continuum. The etchant's waters are arranged as in a further search, for forms with fewer hydrogen bonds, whose softer vibrations lower the free energy. ", "cluster": {"centre": "Ge2", "centre's_charge": 0.77, "centre's_neighbours": [{"atoms": "Ge2–Ge3", "group": "GeH₃, which leaves", "length_ang": 2.436, "bond_order": 0.97, "charge": 0.28}, {"atoms": "Ge2–F1", "group": "F", "length_ang": 1.819, "bond_order": 0.58, "charge": -0.62, "hydrogen_bonds_accepted": 0, "angle_from_the_leaving_atom": 106}, {"atoms": "Ge2–H4", "group": "H", "length_ang": 1.54, "bond_order": 0.94, "charge": -0.1, "angle_from_the_leaving_atom": 116}, {"atoms": "Ge2–H5", "group": "H", "length_ang": 1.54, "bond_order": 0.94, "charge": -0.1, "angle_from_the_leaving_atom": 116}], "highest_filled_eV": -9.987, "lowest_empty_eV": 1.102}, "etchant_with_its_waters": {"molecules": "HO₂⁻ + 3 H₂O", "highest_filled_eV": -8.871, "imaginary_modes_counted_as_real_per_cm": ["54i"]}}, "mechanism": "oxidation in several steps", "lowest_path_found": [{"point": "the reactants' complex", "molecules": "Ge₂H₅F + HO₂⁻ + 3 H₂O", "free_energy_at_25_C_kJ_per_mol": {"ωB97M-V": 34.9, "PBE0-D3(BJ)": 34.9, "r²SCAN-D4": 32.6, "LC-ωPBE-D3(BJ)": 37.6, "ωB97M-V in C-PCM": 46.0}, "energy_without_thermal_terms_by_ωB97M-V_kJ_per_mol": -26.8, "centre": "Ge2", "centre's_charge": 0.74, "centre's_neighbours": [{"atoms": "Ge2–Ge3", "group": "GeH₃, which leaves", "length_ang": 2.436, "bond_order": 0.97, "charge": 0.28}, {"atoms": "Ge2–F1", "group": "F", "length_ang": 1.834, "bond_order": 0.56, "charge": -0.58, "hydrogen_bonds_accepted": 1, "angle_from_the_leaving_atom": 106}, {"atoms": "Ge2–H9", "group": "H", "length_ang": 1.539, "bond_order": 0.94, "charge": -0.08, "angle_from_the_leaving_atom": 116}, {"atoms": "Ge2–H10", "group": "H", "length_ang": 1.537, "bond_order": 0.94, "charge": -0.09, "angle_from_the_leaving_atom": 117}]}, {"point": "saddle 1", "what": "Between the two ends of its descents, Ge2–O4 forms, H15 moves from O4 to O6 and H19 moves from O6 to O8.", "unstable_mode_per_cm": "758i", "that_mode_mostly_changes": ["O8–H19", "O6–H19"], "free_energy_at_25_C_kJ_per_mol": {"ωB97M-V": 43.3, "PBE0-D3(BJ)": 37.7, "r²SCAN-D4": 30.7, "LC-ωPBE-D3(BJ)": 43.3, "ωB97M-V in C-PCM": 36.0}, "energy_without_thermal_terms_by_ωB97M-V_kJ_per_mol": -19.0, "centre": "Ge2", "centre's_charge": 0.73, "centre's_neighbours": [{"atoms": "Ge2–Ge3", "group": "GeH₃, which leaves", "length_ang": 2.434, "bond_order": 0.97, "charge": 0.26}, {"atoms": "Ge2–F1", "group": "F", "length_ang": 1.868, "bond_order": 0.5, "charge": -0.66, "hydrogen_bonds_accepted": 0, "angle_from_the_leaving_atom": 99}, {"atoms": "Ge2–O4", "group": "OH(O)", "length_ang": 2.501, "bond_order": 0.17, "charge": -0.43, "hydrogen_bonds_accepted": 0, "angle_from_the_leaving_atom": 86}, {"atoms": "Ge2–H9", "group": "H", "length_ang": 1.533, "bond_order": 0.94, "charge": -0.1, "angle_from_the_leaving_atom": 120}, {"atoms": "Ge2–H10", "group": "H", "length_ang": 1.535, "bond_order": 0.94, "charge": -0.1, "angle_from_the_leaving_atom": 119}], "other_changing_bonds": [{"atoms": "O4–H15", "length_ang": 1.043, "bond_order": 0.63}, {"atoms": "O6–H15", "length_ang": 1.497, "bond_order": 0.22}, {"atoms": "O6–H19", "length_ang": 1.17, "bond_order": 0.47}, {"atoms": "O8–H19", "length_ang": 1.263, "bond_order": 0.39}]}, {"point": "intermediate 1", "what": "an adduct", "molecules": "Ge₂H₆O₂F⁻ + 3 H₂O", "free_energy_at_25_C_kJ_per_mol": {"ωB97M-V": 0.2, "PBE0-D3(BJ)": 5.2, "r²SCAN-D4": -1.4, "LC-ωPBE-D3(BJ)": 5.5, "ωB97M-V in C-PCM": -8.7}, "energy_without_thermal_terms_by_ωB97M-V_kJ_per_mol": -74.4, "centre": "Ge2", "centre's_charge": 0.71, "centre's_neighbours": [{"atoms": "Ge2–Ge3", "group": "GeH₃, which leaves", "length_ang": 2.437, "bond_order": 0.96, "charge": 0.23}, {"atoms": "Ge2–F1", "group": "F", "length_ang": 2.051, "bond_order": 0.32, "charge": -0.68, "hydrogen_bonds_accepted": 1, "angle_from_the_leaving_atom": 88}, {"atoms": "Ge2–O5", "group": "O(O)", "length_ang": 2.022, "bond_order": 0.45, "charge": -0.54, "hydrogen_bonds_accepted": 1, "angle_from_the_leaving_atom": 97}, {"atoms": "Ge2–H9", "group": "H", "length_ang": 1.539, "bond_order": 0.92, "charge": -0.11, "angle_from_the_leaving_atom": 123}, {"atoms": "Ge2–H10", "group": "H", "length_ang": 1.539, "bond_order": 0.93, "charge": -0.11, "angle_from_the_leaving_atom": 118}]}, {"point": "saddle 2", "what": "Between the two ends of its descents, Ge3–O4 forms, Ge2–Ge3 breaks and O4–O5 breaks.", "unstable_mode_per_cm": "484i", "that_mode_mostly_changes": ["O4–O5", "Ge3–O4"], "free_energy_at_25_C_kJ_per_mol": {"ωB97M-V": 92.2, "PBE0-D3(BJ)": 77.4, "r²SCAN-D4": 39.2, "LC-ωPBE-D3(BJ)": 122.1, "ωB97M-V in C-PCM": 78.7}, "energy_without_thermal_terms_by_ωB97M-V_kJ_per_mol": 21.4, "centre": "Ge2", "centre's_charge": 0.92, "centre's_neighbours": [{"atoms": "Ge2–Ge3", "group": "GeH₃(O), which leaves", "length_ang": 2.609, "bond_order": 0.62, "charge": 0.19}, {"atoms": "Ge2–F1", "group": "F", "length_ang": 1.916, "bond_order": 0.42, "charge": -0.63, "hydrogen_bonds_accepted": 1, "angle_from_the_leaving_atom": 159}, {"atoms": "Ge2–O4", "group": "O(Ge)(O)", "length_ang": 1.856, "bond_order": 0.65, "charge": -0.55, "hydrogen_bonds_accepted": 1, "angle_from_the_leaving_atom": 67}, {"atoms": "Ge2–H9", "group": "H", "length_ang": 1.543, "bond_order": 0.9, "charge": -0.12, "angle_from_the_leaving_atom": 98}, {"atoms": "Ge2–H10", "group": "H", "length_ang": 1.543, "bond_order": 0.89, "charge": -0.13, "angle_from_the_leaving_atom": 99}], "other_changing_bonds": [{"atoms": "Ge3–O4", "length_ang": 2.534, "bond_order": 0.22}, {"atoms": "O4–O5", "length_ang": 1.705, "bond_order": 0.72}]}, {"point": "the products' complex", "molecules": "Ge₂H₆O₂F⁻ + 3 H₂O", "free_energy_at_25_C_kJ_per_mol": {"ωB97M-V": -364.1, "PBE0-D3(BJ)": -342.9, "r²SCAN-D4": -358.7, "LC-ωPBE-D3(BJ)": -356.8, "ωB97M-V in C-PCM": -371.2}, "energy_without_thermal_terms_by_ωB97M-V_kJ_per_mol": -447.4, "centre": "Ge2", "centre's_charge": 1.15, "centre's_neighbours": [{"atoms": "Ge2–Ge3", "group": "GeH₃(O), which leaves", "length_ang": 3.211, "bond_order": 0, "charge": 0.81}, {"atoms": "Ge2–F1", "group": "F", "length_ang": 2.061, "bond_order": 0.31, "charge": -0.68, "hydrogen_bonds_accepted": 1}, {"atoms": "Ge2–O4", "group": "O(Ge)", "length_ang": 1.829, "bond_order": 0.69, "charge": -0.92, "hydrogen_bonds_accepted": 1}, {"atoms": "Ge2–O5", "group": "OH", "length_ang": 1.916, "bond_order": 0.57, "charge": -0.9, "hydrogen_bonds_accepted": 1}, {"atoms": "Ge2–H9", "group": "H", "length_ang": 1.531, "bond_order": 0.9, "charge": -0.13}, {"atoms": "Ge2–H10", "group": "H", "length_ang": 1.534, "bond_order": 0.9, "charge": -0.13}]}], "barrier": {"at_25_C_kJ_per_mol": {"ωB97M-V": 92.2, "PBE0-D3(BJ)": 77.4, "r²SCAN-D4": 40.5, "LC-ωPBE-D3(BJ)": 122.1, "ωB97M-V in C-PCM": 87.3}, "range_over_the_methods_kJ_per_mol": 81.6, "that_range_as_percent_of_ωB97M-V's_barrier": 88, "by_ωB97M-V_it_runs": "from the separate reactants to saddle 2", "its_parts_by_ωB97M-V_kJ_per_mol": {"energy_in_a_vacuum": -59.2, "the_continuum": 80.6, "zero_point_energy": 9.7, "thermal_enthalpy": -3.4, "minus_T_times_entropy": 64.6}, "the_same_rise_by_the_structures'_B3LYP-D4_kJ_per_mol": 80.9, "the_same_rise_in_repeats_kJ_per_mol": {"ωB97M-V/def2-QZVPPD": 93.7, "ωB97M-V by Psi4": 92.0}}, "rates": [{"celsius": 25, "barrier_by_ωB97M-V_kJ_per_mol": 92.2, "log10_of_the_rate_per_second_with_1_mol_per_L_of_etchant": {"ωB97M-V": -3.4, "PBE0-D3(BJ)": -0.8, "r²SCAN-D4": 5.7, "LC-ωPBE-D3(BJ)": -8.6, "ωB97M-V in C-PCM": -2.5}, "log10_of_the_dilute_rate_constant_from_the_separate_reactants_by_ωB97M-V_L_per_mol_s": -3.4}, {"celsius": 80, "barrier_by_ωB97M-V_kJ_per_mol": 103.5, "log10_of_the_rate_per_second_with_1_mol_per_L_of_etchant": {"ωB97M-V": -2.4, "PBE0-D3(BJ)": -0.2, "r²SCAN-D4": 5.4, "LC-ωPBE-D3(BJ)": -6.9, "ωB97M-V in C-PCM": -0.4}}], "net_reaction": {"about": "That bond's reaction with the neutral reagent, between separate molecules in the continuum with no explicit water, each at 1 mol/L but for water, which is pure. The path's own products may differ from these, as by taking up water. Against eight measured equilibria, ωB97M-V's net reactions are 28 kJ/mol (109%) too favourable for the four in which HF replaces a borate's OH, and 6 (47%) off on average for the rest.", "smiles": "OO + [F][GeH2][GeH3] >> O + [F][GeH2][O][GeH3]", "free_energy_at_25_C_kJ_per_mol": {"ωB97M-V": -366.8, "PBE0-D3(BJ)": -351.0, "r²SCAN-D4": -361.1, "LC-ωPBE-D3(BJ)": -365.5, "CCSD(T)": -374.8, "ωB97M-V in C-PCM": -363.5}, "energy_without_thermal_terms_by_ωB97M-V_kJ_per_mol": -383.6}, "starts_in_the_search": 7491, "series": ["Ge–GeH₃, with H or F on the centre, in which what changes is the number of F groups on the centre", "GeH₂F–GeH₃ with each etchant"], "structures_ang": {"the separate cluster": ["F -2.134 0.991 0.185", "Ge -0.422 1.012 -0.432", "Ge 0.600 -1.042 0.387", "H 0.129 2.326 0.151", "H -0.617 1.112 -1.956", "H 2.052 -1.108 -0.118", "H -0.192 -2.250 -0.141", "H 0.583 -1.040 1.926"], "the reactants' complex": ["F -0.901 -1.013 1.676", "Ge -2.405 -0.756 0.658", "Ge -1.880 -1.650 -1.547", "O 1.545 0.882 0.400", "O 1.051 1.011 1.774", "O -0.238 2.107 -1.066", "O 3.867 2.101 0.430", "O 1.523 -1.745 0.063", "H -3.457 -1.536 1.465", "H -2.609 0.763 0.770", "H -3.191 -1.701 -2.353", "H -0.864 -0.743 -2.256", "H -1.310 -3.069 -1.388", "H 0.347 0.333 1.809", "H 0.447 1.621 -0.500", "H -0.833 1.409 -1.378", "H 2.963 1.648 0.425", "H 3.671 3.044 0.331", "H 0.699 -1.961 0.527", "H 1.576 -0.744 0.157"], "saddle 1": ["F -2.761 -2.251 -1.980", "Ge -1.323 -1.090 -1.709", "Ge -2.137 0.097 0.254", "O 0.710 0.357 -1.551", "O 1.935 -0.382 -1.373", "O 0.958 2.143 0.237", "O 1.504 -1.434 1.034", "O 1.446 0.861 2.244", "H -0.228 -2.152 -1.559", "H -1.372 -0.385 -3.073", "H -3.608 -0.301 0.490", "H -2.062 1.620 0.039", "H -1.311 -0.282 1.495", "H 1.786 -0.847 -0.495", "H 0.775 1.108 -0.829", "H 0.096 2.564 0.373", "H 0.588 -1.750 1.053", "H 1.490 -0.559 1.561", "H 1.196 1.559 1.222", "H 2.319 1.124 2.568"], "intermediate 1": ["F -0.946 -2.169 -1.317", "Ge -0.225 -0.256 -1.495", "Ge -1.805 0.390 0.245", "O -0.181 2.589 -2.011", "O 0.723 1.525 -1.616", "O 0.167 -2.970 0.932", "O 1.736 -0.858 2.001", "O 1.526 1.769 0.945", "H 1.169 -0.831 -1.190", "H -0.696 -0.229 -2.960", "H -3.247 0.059 -0.200", "H -1.528 -0.383 1.550", "H -1.743 1.900 0.565", "H -0.538 2.905 -1.161", "H -0.290 -2.714 0.088", "H -0.551 -3.113 1.567", "H 1.148 -1.504 1.553", "H 1.590 0.008 1.563", "H 1.264 1.752 -0.015", "H 2.425 2.129 0.954"], "saddle 2": ["F -0.292 2.186 -0.216", "Ge -1.243 0.666 -0.893", "Ge -1.642 -1.697 -1.922", "O 0.327 -0.278 -1.193", "O 1.848 0.435 -0.902", "O 0.695 -1.916 1.149", "O 0.233 2.255 2.403", "O 2.233 0.365 1.818", "H -1.881 1.501 -2.023", "H -2.026 0.505 0.427", "H -1.158 -1.869 -3.383", "H -1.182 -2.945 -1.132", "H -3.201 -1.775 -1.974", "H 2.368 -0.268 -1.326", "H 1.246 -1.236 1.591", "H 0.495 -1.487 0.292", "H -0.525 1.859 2.859", "H -0.021 2.261 1.450", "H 1.571 1.015 2.142", "H 2.154 0.424 0.833"], "the products' complex": ["F 1.398 1.848 -0.546", "Ge -0.014 0.668 -1.472", "Ge 2.267 -0.915 0.141", "O 0.532 -0.658 -0.337", "O -1.421 -0.405 -2.208", "O -1.073 -0.354 1.808", "O 0.404 2.147 1.931", "O -3.144 -0.885 -0.126", "H -1.025 1.683 -0.934", "H 0.838 0.807 -2.740", "H 2.586 -0.084 1.392", "H 3.169 -0.552 -1.050", "H 2.334 -2.422 0.454", "H -1.075 -1.209 -2.626", "H -0.897 -1.025 2.485", "H -0.451 -0.564 1.061", "H 0.805 2.071 1.032", "H -0.130 1.332 2.014", "H -2.554 -0.755 -0.911", "H -2.548 -0.728 0.634"]}, "run_times": ["search by a learned potential (OrbMol-v2) plus a model of solvation, 2 runs (12 to 20 atoms): 329 to 924 s each on 16 vCPUs (AMD EPYC).", "convergence of saddles, with the descents to their ends, by B3LYP-D4 in C-PCM water, in PySCF, 2 runs (20 atoms): 388 to 523 s each on 8 vCPUs (AMD EPYC, Intel Xeon).", "relaxation of the lowest candidates by B3LYP-D4 in C-PCM water, in PySCF, 3 runs (20 atoms): 268 to 392 s each on 8 vCPUs (AMD EPYC, Intel Xeon).", "vibrations by B3LYP-D4 in C-PCM water, in PySCF, 5 runs (20 atoms): 363 to 495 s each on 16 vCPUs (AMD EPYC).", "search by a learned potential (OrbMol-v2) plus a model of solvation, 4 runs (3 to 9 atoms): 10 to 151 s each on 4 vCPUs (AMD EPYC).", "relaxation of the lowest candidates by B3LYP-D4 in C-PCM water, in PySCF, 5 runs (3 to 12 atoms): 17 to 245 s each on 4 vCPUs (AMD EPYC, Intel Xeon).", "vibrations by B3LYP-D4 in C-PCM water, in PySCF, 5 runs (3 to 12 atoms): 7 to 170 s each on 4 vCPUs (AMD EPYC).", "def2-TZVPD single points in PySCF, in four functionals in SMD water, and in ωB97M-V also in C-PCM and a vacuum, 10 runs (3 to 20 atoms): 18 to 534 s each on 4 vCPUs (AMD EPYC, Intel Xeon).", "ωB97M-V/def2-QZVPPD single point in SMD water, in PySCF, 5 runs (20 atoms): 207 to 300 s each on 8 vCPUs (AMD EPYC, Intel Xeon).", "ωB97M-V/def2-QZVPPD single point in SMD water, in PySCF, 2 runs (8 to 12 atoms): 41 to 68 s each on 4 vCPUs (AMD EPYC, Intel Xeon)."]}